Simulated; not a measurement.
{"formula": "Hf6C3O2N", "space_group": "C2/m", "property": "relaxed structure and formation energy", "method": {"name": "r²SCAN", "program": "dft", "known_error": "On compounds other than oxides and halides in our tests, it missed measured formation enthalpies by 0.06 eV per atom and volumes by 1.6% on average. Its competing phases and elements may have used any of our builds. Put on one zero, their energies agreed within 0.13 meV per atom in nine of ten, but about one magnetic run in fifty ended in another state."}, "notes": ["A learned potential took the relaxation's first steps, and DFT finished it. No distortion of lower symmetry was looked for, except any that an order of spins or orbitals brings, so the crystal may be unstable against one.", "The values with spin–orbit coupling rest on a further run, with no atom moved. All the others leave it out.", "The hull is built from a list of measured and predicted phases of these elements, in the same method. Most of those were relaxed by a learned potential and then loosely by DFT, which in a few left the potential's cell as it was.", "In our tests the cohesive energies of 22 transition metals missed by 0.4 eV per atom on average, and a compound carries its elements' errors in proportion.", "The states at the Fermi level are averaged over about 0.1 eV.", "A label such as Hf1 counts that element's sites, in the structure's order.", "The formation energy is relative to hcp Hf, graphite, O₂ molecules and N₂ molecules.", "Our list of phases has no other structure of this formula, so none was compared."], "structure": {"cell": {"a": 5.62, "b": 9.741, "c": 5.648, "beta": 109.44}, "sites": [["Hf", "4i", 0.2655, 0, 0.7623], ["Hf", "8j", 0.2498, 0.1613, 0.2322], ["C", "2a", 0, 0, 0], ["C", "4g", 0, 0.3324, 0], ["O", "4h", 0, 0.1665, 0.5], ["N", "2d", 0, 0.5, 0.5]], "relaxed_in": "r²SCAN", "before_relaxation": {"source": "a calculated one from the Alexandria database", "space_group": "C2/m", "cell": {"a": 5.637, "b": 9.774, "c": 5.659, "beta": 109.41}, "sites": [["Hf", "4i", 0.265, 0, 0.7618], ["Hf", "8j", 0.2496, 0.1616, 0.2328], ["C", "2a", 0, 0, 0], ["C", "4g", 0, 0.3324, 0], ["O", "4h", 0, 0.1667, 0.5], ["N", "2d", 0, 0.5, 0.5]]}}, "values": {"formation_energy_eV_per_atom": -1.792, "energy_above_hull_meV_per_atom": 70, "cohesive_energy_eV_per_atom": 7.75, "band_gap_eV": 0.0, "states_at_fermi_level_per_eV_per_atom": 0.23, "unenhanced_sommerfeld_coefficient_mJ_per_K2_per_mol_of_atoms": 0.54, "density_g_per_cm3": 13.13, "volume_Å3_per_atom": 12.15, "magnetic_order": "none", "formation_energy_with_spin_orbit_eV_per_atom": -1.787, "band_gap_with_spin_orbit_eV": 0.0, "states_at_fermi_level_with_spin_orbit_per_eV_per_atom": 0.23, "dimensions_of_bonding": 3, "is_polar": false, "nearest_neighbours_Å": {"Hf–C": 2.22, "Hf–N": 2.29, "Hf–O": 2.36}, "neighbours": {"Hf1": "3 C (2 at 2.24 and 1 at 2.32 Å), 1 N at 2.29 Å and 2 O at 2.36 Å [HfC₃NO₂ octahedron, angles 87 to 93°]", "Hf2": "3 C (2 at 2.22 and 1 at 2.29 Å), 1 N at 2.31 Å and 2 O at 2.38 Å [HfC₃NO₂ octahedron, angles 86 to 94°]", "C1": "6 Hf (4 at 2.22 and 2 at 2.32 Å)", "C2": "6 Hf (2 at 2.22, 2 at 2.24 and 2 at 2.29 Å)", "O": "6 Hf (2 at 2.36 and 4 at 2.38 Å)", "N": "6 Hf (2 at 2.29 and 4 at 2.31 Å)"}, "shortest_distances_of_other_pairs_Å": {"Hf–Hf": 3.07}, "lowest_mixture_of_other_formulas": [{"formula": "Hf3C2N", "space_group": "Immm", "share_of_atoms": 0.417, "formation_energy_eV_per_atom": -1.428, "structure_is_from": "Alexandria"}, {"formula": "Hf3C2", "space_group": "Fddd", "share_of_atoms": 0.278, "formation_energy_eV_per_atom": -0.929, "structure_is_from": "Alexandria"}, {"formula": "HfO2", "space_group": "P2_1/c", "share_of_atoms": 0.25, "formation_energy_eV_per_atom": -3.802, "structure_is_from": "the Materials Project"}, {"formula": "Hf3N", "space_group": "P6_322", "share_of_atoms": 0.056, "formation_energy_eV_per_atom": -1.051, "structure_is_from": "Alexandria"}], "energy_above_that_mixture_meV_per_atom": 70}, "notes_on_the_results": {"notes": ["Through its 3 C, 2 O and 1 N, each Hf shares edges with 12 Hf, and corners with 6 Hf (Hf–C/N/O–Hf 177 to 180°).", "No lower state came from starting with parallel spins."]}, "run_times": {"relaxation_and_ground_state": ["The learned potential PET-MAD, first guess at the structure, which DFT may not use (12 atoms): 15 s on 4 vCPUs (Intel Xeon).", "r²SCAN single point, 2 runs (12 atoms): 27 s (4×4×4 k-mesh, spin-polarised) and 27 s (240 k-points, light settings) on 4 vCPUs (Intel Xeon).", "r²SCAN single point, 3 runs (12 atoms): from 14 s (240 k-points, spin-polarised, light settings) to 26 s (600 k-points) on 16 vCPUs (Intel Xeon), summing to 60 s.", "r²SCAN relaxation (12 atoms, 256 k-points, 5 steps): 28 s on 16 vCPUs (Intel Xeon).", "r²SCAN single point with band energies (12 atoms, 288 k-points, bands at 452 k-points): 29 s on 16 vCPUs (Intel Xeon).", "r²SCAN single point with density of states (12 atoms, 5×5×5 k-mesh, 10×10×10 k-mesh for the density of states): 20 s on 16 vCPUs (Intel Xeon).", "r²SCAN+SOC single point with density of states (12 atoms, 5×5×5 k-mesh, 10×10×10 k-mesh for the density of states): 77 s on 16 vCPUs (Intel Xeon).", "Together these used 62 vCPU-minutes."]}}